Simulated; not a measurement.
{"step": "SiClI* → SiI* + Cl*", "face": "IrSi(011)", "about": "Part of a network of reactions for the thermal atomic layer deposition of IrSi on itself. The slab was cut from the crystal at rev-vdW-DF2's lattice (a = 5.556, b = 3.295, c = 6.265 Å), and is 7.4 Å thick, with its lowest 50% of atoms held and Si outermost. In rev-vdW-DF2 it had the lowest surface energy, by only 1 to 3%, of 38 endings of 9 low-index faces that aren't polar, each in its smallest cell, at chemical potentials midway between those of the film's equilibria with its two neighbouring solids. In rev-vdW-DF2's tests of this slab with Cl, CO and an adatom, a finer k-mesh than the energies' moved an energy of adsorption by up to 0.03 eV (1.6%), and more held layers by 0.07 eV (4.1%), where the percentages are of those energies' mean size.", "method": "Plane-wave PAW DFT in our DFT code. rev-vdW-DF2 made the structures and vibrations, from starts that learned potentials proposed, and r²SCAN+rVV10, optB88-vdW and RPBE are single points on those structures. optB88-vdW is close kin to rev-vdW-DF2, so their agreement shows little, and RPBE has no dispersion, so it binds large fragments too weakly. A star marks what is adsorbed. Each fragment is alone in its cell on a clean face, where a film that grows is crowded and rough. Energies are electronic, with no zero-point energy unless they say so. The slab is Ir48Si48, with its lowest 48 atoms held, in a cell of 1.57 nm² by 25 Å, with a dipole correction. Its k-mesh is 2×2 shifted for structures and 2×2 shifted for energies, which are extrapolated from a Gaussian smearing of 0.2 eV. Each energy had a search for lower electronic states. rev-vdW-DF2's also tested for a magnet, and the other methods have spin only where it found one. Wavenumbers are with the slab held still, so by the reduced mass the stretch of a bond to one of its atoms is too low, by up to about half where that atom is much the lighter. Reactants and products are each at their lowest found, and apart, from runs that aren't among those timed here. Atoms count as bonded within 1.22 times the sum of their covalent radii plus 0.1 Å, and hollows of different stacking aren't told apart.", "search": "The learned potential PET-MAD began 18 scans and 40 guesses with the bonds half made, and refined the lowest, which it also tried at 24 other places. Another learned potential climbed from 32 copies of the lowest tops. DFT tried 3 of the lowest paths, and a lower one may exist. Moves between sites and conformers are taken to be faster than the step. One calculator jumped between all these structures, which is the likely cause of any warning on its trajectory's energy.", "known_errors": ["Against 15 barriers of small molecules on Ru, Rh, Ir and NiAl, derived from measurements (three are those of functionals that match molecular beams, one of them RPBE), the mean absolute error was 0.41 eV (46% of the mean size) in rev-vdW-DF2, 0.50 (55%) in r²SCAN+rVV10, 0.35 (39%) in optB88-vdW and 0.16 (18%) in RPBE. On average rev-vdW-DF2 put the 7 from the gas 0.56 eV (77%) too low, the 5 splittings on the surface 0.29 eV (31%) too low and the 3 recombinations 0.28 eV (22%) too high. In rev-vdW-DF2, 29 differences between them of over 0.2 eV (0.87 on average) were 58% off, and 86% had the right sign. So rev-vdW-DF2 missed our pass mark (0.2 eV and 25%, with differences under 50% off and 85% right in sign). RPBE met it. Trends between faces are barely tested. No measured case had a halogen, a precursor or a large ligand, or was on Mo or a silicide.", "A random 162 steps were searched again on PET-MAD alone, about three times as hard and from another seed. In rev-vdW-DF2 its top was over 0.1 eV lower (about 14% of a typical barrier) in 24, and that much higher in 11. Only 10 of the lower ones were converged saddles that lead to the products, and those were at most 0.5 eV lower.", "As a test of the program alone, VASP made r²SCAN+rVV10 single points on the same structures for 1099 steps of smaller fragments without spin. Its barriers differed from our DFT code's by a mean 0.004 eV (0.6% of their mean size), and by at most 0.03."], "outcome": "The top is a saddle that was converged on DFT's forces, with a negative curvature along its mode. DFT relaxations from its two sides gave the structures before and after it. Those could stop at 0.05 eV/Å, so either may be a shelf and no true minimum.", "top_above_the_reactants_eV": {"rev-vdW-DF2": 0.46, "r²SCAN+rVV10": 0.49, "optB88-vdW": 0.46, "RPBE": 0.36, "range": "0.13 eV, 29% of their mean size (0.03 eV without RPBE)"}, "reaction_energy_eV": {"rev-vdW-DF2": 0.04, "r²SCAN+rVV10": 0.08, "optB88-vdW": 0.02, "RPBE": 0.05, "range": "0.06 eV, of values near zero (0.06 eV without RPBE)", "signs": "too near zero to tell"}, "rates": {"about": "By transition-state theory, at kT/h over the highest in free energy of the top and the two sides, with no tunnelling, diffusion or count of equivalent paths. Where two fragments meet, a constant is per site, and is to be multiplied by both coverages. The adsorbate's atoms vibrate harmonically on a rigid slab, with imaginary modes and those under 50 cm⁻¹ raised to that, which understates the entropy of what is loosely bound.", "°C": [200, 300, 400], "forward": {"rev-vdW-DF2_zero_point_change_to_the_top_eV": -0.01, "rev-vdW-DF2_prefactor_over_the_top_at_300_°C_per_s": "4.1e+12", "log10_rate_constant_per_s": {"rev-vdW-DF2": [7.9, 8.7, 9.3], "r²SCAN+rVV10": [7.5, 8.4, 9.0], "optB88-vdW": [7.9, 8.7, 9.3], "RPBE": [8.9, 9.5, 10.0], "range": [1.4, 1.1, 1.0], "range_without_RPBE": [0.4, 0.3, 0.3]}}, "backward": {"rev-vdW-DF2_zero_point_change_to_the_top_eV": 0.01, "rev-vdW-DF2_prefactor_over_the_top_at_300_°C_per_s": "2.0e+12", "log10_rate_constant_per_s": {"rev-vdW-DF2": [7.8, 8.6, 9.1], "r²SCAN+rVV10": [7.9, 8.7, 9.2], "optB88-vdW": [7.6, 8.5, 9.0], "RPBE": [8.9, 9.5, 9.9], "range": [1.3, 1.0, 0.9], "range_without_RPBE": [0.3, 0.2, 0.2]}}}, "in_rev-vdW-DF2": {"apart": {"SiClI*": "Si to 2 Ir; I to 1 Si", "Cl*": "Cl to 1 Si", "SiI*": "Si to 2 Ir; I to 1 Si"}, "along_the_path": {"before": {"eV_against_the_top_on_the_structures_mesh": -0.28, "parting_Cl1–Si2_Å": 2.23, "bonded": "Cl to 1 Si; Si to 2 Ir"}, "top": {"eV_against_the_top_on_the_structures_mesh": 0.0, "parting_Cl1–Si2_Å": 3.6, "bonded": "Cl to 1 Si; Si to 2 Ir and 1 Si"}, "after": {"eV_against_the_top_on_the_structures_mesh": -0.43, "parting_Cl1–Si2_Å": 4.17, "bonded": "Cl to 1 Si; Si to 3 Ir and 2 Si"}}, "at_the_top": {"bonds_to_the_slab_Å": {"Cl1–Si(s)": [2.11], "Si2–Ir(s)": [2.26, 2.32], "Si2–Si(s)": [2.91]}, "own_bonds_Å": {"Si2–I3": 2.44}, "bader_charge_e": 0.2, "bader_charges_e": {"Cl1": -0.74, "Si2": 1.33, "I3": -0.38}, "work_function_eV": {"clean": 4.95, "with_it": 4.91}, "d_band_centre_of_the_bonded_atoms_when_clean_eV": -2.11, "largest_move_of_a_slab_atom_Å": 0.24, "wavenumbers_cm-1": "121i 20 26 70 97 108 278 313 497", "structure_Å": "Cl1 0.00 0.00 2.32; Si2 -0.46 3.34 1.07; I3 0.01 4.08 3.35; Si(s) 0.14 -0.04 0.22; Si(s) -0.27 4.48 -1.60; Ir(s) 0.39 2.24 -0.72; Ir(s) -2.23 3.28 -0.43"}}, "run_times": ["a search for a fragment's poses with the learned potential PET-MAD (99 atoms): 425 s on 16 vCPUs (AMD EPYC).", "a search for a step's saddles with the learned potential PET-MAD (99 atoms): 1,111 s on 16 vCPUs (Intel Xeon).", "rev-vdW-DF2 search for a saddle and its ends in our DFT code, with the learned potential PET-MAD choosing the steps, 2 runs (99 atoms): 647 to 2,181 s each on 16 vCPUs (Intel Xeon).", "rev-vdW-DF2 relaxation of a slab in our DFT code (96 atoms): 55 s on 16 vCPUs (AMD EPYC).", "rev-vdW-DF2 single point on a slab in our DFT code, with a search for lower electronic states, 3 runs (96 to 99 atoms): 29 to 332 s each on 16 vCPUs (AMD EPYC).", "r²SCAN+rVV10 single point on a slab in our DFT code, with a search for lower electronic states, 2 runs (96 to 99 atoms): 116 to 531 s each on 16 vCPUs (AMD EPYC, Intel Xeon).", "optB88-vdW single point on a slab in our DFT code, with a search for lower electronic states, 2 runs (96 to 99 atoms): 31 to 41 s each on 16 vCPUs (AMD EPYC).", "RPBE single point on a slab in our DFT code, with a search for lower electronic states, 2 runs (96 to 99 atoms): 21 to 35 s each on 16 vCPUs (AMD EPYC).", "searches for saddles and their ends with a learned potential, and not DFT (99 atoms): 14 s on one shared H100.", "rev-vdW-DF2 force constants of an adsorbate by finite differences in our DFT code (99 atoms): 482 s on 16 vCPUs (Intel Xeon)."]}